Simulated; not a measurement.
{"formula": "Tl2S3", "space_group": "Cmc2_1", "property": "Bader charges", "method": {"name": "r²SCAN+rVV10, with Bader's analysis of the density", "program": "our DFT code", "known_error": "In our tests on over 100 crystals, our DFT code's and VASP's mean charges of an element differed by 0.01 e in the median, and by about 0.3 e at most, in perchlorates, where our DFT code's match a calculation with all the electrons."}, "notes": ["Sites are numbered by element in the order of the structure's list, and are given only where an element's atoms differ by 0.05 e or more.", "A Bader charge is not an oxidation state: in a salt it's usually smaller, and in an alloy it also counts how the atoms share the space.", "Our own script averages the atoms' charges, and gives any maximum of the density on a bond between two like atoms of a non-metal or metalloid to those atoms.", "The values leave out spin–orbit coupling.", "The remaining notes are on the crystal's structure and ground state.", "Without spin–orbit coupling, a narrow gap in r²SCAN+rVV10 of a compound of Sb, Te, Hg or Tl can be too wide as well as too narrow."], "values": {"mean_charges_e": {"Tl": 0.6, "S": -0.4}, "charges_of_unlike_sites_e": {"S1": -0.14, "S2": -0.54}, "mean_basin_volumes_Å3": {"Tl": 29.6, "S": 23.6}}, "structure": {"cell": {"a": 6.942, "b": 10.314, "c": 7.269}, "sites": [["Tl", "4a", 0, 0.0722, 0], ["Tl", "4a", 0, 0.4074, 0.1892], ["S", "4a", 0, 0.2806, 0.6382], ["S", "8b", 0.2357, 0.3176, 0.8079]], "relaxed_in": "r²SCAN+rVV10", "starting_structure": "a calculated one, made by putting other elements into a structure from the Materials Project or the Crystallography Open Database and relaxing it with the learned potential PET-OMat"}, "ground_state": {"method": "r²SCAN+rVV10", "program": "our DFT code", "energy_above_hull_meV_per_atom": 14, "magnetic_order": "none"}, "run_times": {"this_property": ["Our DFT code, r²SCAN+rVV10 single point with Bader charges (10 atoms, 144 k-points): 45 s on 4 vCPUs (Intel Xeon)."]}}